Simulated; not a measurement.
{"formula": "Ca3WO6", "space_group": "R-3", "property": "surface energy and band edges", "of": {"face": "(1 0 -1 1)", "terminations": ["half a plane of O, with Ca at 0.22 Å, O at 0.41 Å and O at 1.33 Å beneath it as cut", "half a plane of O, with CaO2 at 1.00 Å beneath it as cut"]}, "method": {"name": "r²SCAN on a slab", "program": "dft"}, "notes": ["The cut leaves half of one plane on each side, and a face that ends in a whole plane can have very different values.", "The cut breaks 12.9 Ca–O (2.29 to 2.44 Å) and 3.5 W–O (1.93 Å) bonds per nm², for the two new faces together.", "The slab's two sides differ, so its energy and stress are their means, and any pair of numbers is in the order of the terminations.", "The slab is bare and stoichiometric. A learned potential (PET-OMat) chose its cut.", "The values leave out spin–orbit coupling.", "The remaining notes are on the crystal's structure and ground state.", "In a wide-gap oxide of Ti, V, Nb, Ta, Mo or W, the gap in r²SCAN is typically 0 to 15% below the measured edge of absorption, by our tests."], "caution": "Some of these results are doubtful; see the notes after them.", "structure": {"cell": {"a": 9.358, "c": 10.968}, "sites": [["Ca", "18f", 0.0415, 0.2697, 0.2057], ["W", "3a", 0, 0, 0], ["W", "3b", 0, 0, 0.5], ["O", "18f", 0.0261, 0.1773, 0.896], ["O", "18f", 0.0275, 0.1852, 0.4039]], "relaxed_in": "r²SCAN", "starting_structure": "a calculated one from the Alexandria database", "slab": {"atoms": 120, "thickness_A": 19.6, "surface_cell": {"a": 9.09, "b": 9.36, "gamma": 90.0}}}, "values": {"mean_surface_energy_J_per_m2": null, "ionisation_energy_eV": null, "electron_affinity_eV": null}, "ground_state": {"method": "r²SCAN", "program": "dft", "energy_above_hull_meV_per_atom": 0, "magnetic_order": "none"}, "notes_on_the_results": {"notes": ["As cut, the slab has an electric field inside, from a polar cut or from charge that passes between its sides, and it wasn't relaxed. Another termination of this face needn't have one. Such a field tilts a slab's levels, and makes its energy depend on its thickness. So its figures are unreliable, and none is given as a value."], "on_the_method": {"known_error": "None applies, since it gives no value."}}, "run_times": {"this_property": ["The learned potential PET-OMat, first guess at the structure, which DFT may not use (20 atoms): 11 s on 4 vCPUs (AMD EPYC).", "The learned potential PET-OMat, screening and relaxations of candidate slabs, 4 runs (at most 128 atoms): from 2.7 min (1 face) to 12 min (14 faces) on 16 vCPUs, summing to 20 min.", "r²SCAN relaxation in a fixed cell, 6 runs (cell with vacuum): from 23 s (60 atoms, 6 k-points, 6 steps) to 98 s (180 atoms, 3 k-points, 6 steps) on 16 vCPUs (AMD EPYC), summing to 5.9 min.", "r²SCAN single point, 19 runs: from 11 s (40 atoms, 36 k-points) to 8.7 min (120 atoms, 36 k-points, cell with vacuum) on 16 vCPUs (AMD EPYC), summing to 36 min.", "r²SCAN single point, 4 runs (20 atoms): from 10 s (4×4×4 k-mesh) to 25 s (72 k-points) on 4 vCPUs (AMD EPYC), summing to 67 s.", "r²SCAN single point with band energies, 3 runs (cell with vacuum): from 94 s (100 atoms, 12 k-points, bands at 17 k-points) to 3.7 min (180 atoms, 4 k-points, bands at 11 k-points) on 16 vCPUs (AMD EPYC), summing to 8.0 min.", "r²SCAN single point with band energies, 2 runs (20 atoms, bands at 1 k-point): 7 s (3×3×3 k-mesh) and 10 s (32 k-points) on 4 vCPUs (AMD EPYC).", "HSE06 single point with band energies (20 atoms, 3×3×3 k-mesh, bands at 2 k-points): 20 s on 16 vCPUs (AMD EPYC).", "HSE06 single point, 3 runs (cell with vacuum): from 60 s (60 atoms, 4 k-points) to 2.9 min (120 atoms, 2 k-points) on 16 vCPUs (AMD EPYC), summing to 5.0 min.", "Together these used 20 vCPU-hours.", "These runs were for 6 cuts of its faces together."]}}